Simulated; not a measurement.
{"formula": "Al11O15N", "space_group": "P1", "property": "second-order optical susceptibility", "method": {"name": "r²SCAN perturbation theory to third order, for the electrons at low frequency with the ions held", "program": "The DFT code, with our own scripts for the figures over directions", "known_error": "In our tests on 17 crystals with gaps over 1.5 eV in r²SCAN, a main entry was typically 15% from the one measured with infrared light and at worst 3 times it, in NaNO₂, and small entries were far rougher."}, "notes": ["The response has local fields but no excitons, and keeps r²SCAN's own gap, which is about 5.0 eV on its k-mesh, though a mesh can miss the band edges.", "d is half of χ⁽²⁾, in Voigt's notation with x along a, y along b and z normal to both. Symmetry, and Kleinman's at low frequency, gives the entries that aren't listed, and all change sign in the inverted crystal.", "A powder's d is Kurtz and Perry's root mean square over orientations, which ignores phase matching. The largest d is a size, without its sign.", "Miller's ratio is the powder's d over the cube of the mean linear susceptibility.", "The remaining notes are on the crystal's structure and ground state.", "The gap in r²SCAN is typically 20 to 30% too narrow, by our tests."], "structure": {"cell": {"a": 5.58, "b": 5.642, "c": 7.872, "alpha": 89.85, "beta": 88.84, "gamma": 89.77}, "sites": [["Al", "1a", 0, 0, 0], ["Al", "1a", 0.0009, 0.4875, 0.0002], ["Al", "1a", 0.0145, 0.2455, 0.6168], ["Al", "1a", 0.0311, 0.7396, 0.3555], ["Al", "1a", 0.2668, 0.2421, 0.2382], ["Al", "1a", 0.2721, 0.7498, 0.7372], ["Al", "1a", 0.5007, 0.745, 0.1191], ["Al", "1a", 0.5196, 0.236, 0.8568], ["Al", "1a", 0.5343, 0.002, 0.4844], ["Al", "1a", 0.5328, 0.4884, 0.4743], ["Al", "1a", 0.7596, 0.7499, 0.738], ["O", "1a", 0.0163, 0.9745, 0.7453], ["O", "1a", 0.0171, 0.5157, 0.7461], ["O", "1a", 0.035, 0.4869, 0.2278], ["O", "1a", 0.0365, 0.9951, 0.2283], ["O", "1a", 0.242, 0.7405, 0.978], ["O", "1a", 0.2484, 0.2436, 0.9927], ["O", "1a", 0.2812, 0.2465, 0.4818], ["O", "1a", 0.283, 0.7342, 0.4968], ["O", "1a", 0.497, 0.4889, 0.245], ["O", "1a", 0.4975, 0.9958, 0.2508], ["O", "1a", 0.5161, 0.5079, 0.7297], ["O", "1a", 0.7531, 0.2488, 0.4987], ["O", "1a", 0.7619, 0.7383, 0.4896], ["O", "1a", 0.7754, 0.7425, 0.9853], ["O", "1a", 0.7877, 0.2458, 0.972], ["N", "1a", 0.5149, 0.9737, 0.727]], "relaxed_in": "r²SCAN", "starting_structure": "a calculated one from the Materials Project"}, "values": {"powder_d_pm_per_V": 0.14, "largest_d_with_pump_and_harmonic_polarised_alike_pm_per_V": 0.23, "light_polarised_for_that_d": "at θ = 85° from z and φ = −42° from x", "d_pm_per_V": {"d33": -0.19, "d16": -0.15, "d23": 0.09, "d31": 0.05, "d12": 0.05, "d22": -0.05, "d32": 0.04, "d13": -0.02, "d14": 0.01, "d11": -0.01}, "refractive_indices_for_light_polarised": {"at θ = 52° from z and φ = −174° from x": 1.746, "at θ = 50° from z and φ = −41° from x": 1.756, "at θ = 64° from z and φ = 73° from x": 1.759}, "miller_ratio_pm_per_V": 0.015}, "ground_state": {"method": "r²SCAN", "program": "dft", "energy_above_hull_meV_per_atom": 53, "magnetic_order": "none"}, "run_times": {"this_property": ["r²SCAN DFPT Raman tensors and χ⁽²⁾ with their ground state (27 atoms, 18 k-points, 48-point k-mesh for the density and further k-points of its own for the field's response): 1.7 min on 16 vCPUs (AMD EPYC)."]}}